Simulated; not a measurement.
{"formula": "Sr3Fe2O6", "space_group": "I4/mmm", "property": "surface energy and band edges", "of": {"face": "(0 0 1)", "termination": "O, with Sr at 0.32 Å beneath it as cut"}, "method": {"name": "r²SCAN+U (U = 2.5 eV on Fe) on a slab, with HSE06 for the band edges that are marked so", "program": "dft", "known_error": "Magnets with a gap are untested, and on ten faces of other crystals ionisation energies were on average 0.8 eV too low in r²SCAN and 0.4 eV off in HSE06, and up to 1.7 and 1.1 too low. No slab in those tests had a U."}, "notes": ["The slab was started in the crystal's magnetic order, and no other was tried at the face.", "The moments are sizes, for each element's outermost atoms, however deep those lie. Each is within a sphere whose radius is about 0.4 of its atom's shortest bond, so a change in that bond at the face changes the value by that alone.", "The cut breaks 13.2 Sr–O (2.46 Å) bonds per nm², for the two new faces together.", "With a U, the d or f electrons at a face may have several states, and no other was sought.", "The slab is bare and stoichiometric. A learned potential (PET-OMat) chose its cut and starting positions, from which r²SCAN+U relaxed it, with its middle held. A reconstruction may have been missed.", "The remaining notes are on the crystal's structure and ground state.", "In our tests on oxides, the gap in r²SCAN with a U missed measured ones by 0.5 eV on average, and was about as often too wide as too narrow.", "r²SCAN+U can choose the wrong magnetic order, or give one to a crystal that really has none."], "caution": "The crystal's structure or ground state is in some doubt; see the notes after the results.", "values": {"surface_energy_J_per_m2": 0.75, "ionisation_energy_eV": 4.28, "electron_affinity_eV": 1.97, "ionisation_energy_hse06_eV": 4.89, "electron_affinity_hse06_eV": 1.61, "gap_at_face_eV": 2.31, "tensile_surface_stress_averaged_over_directions_N_per_m": 1.3, "outer_atoms_move_out_from_slab_middle_A": {"O": -0.01}, "moment_within_spheres_of_topmost_atoms_μB": {"Fe": 3.69}, "their_moment_within_spheres_in_the_crystal_μB": {"Fe": 3.73}}, "structure": {"cell": {"a": 3.899, "c": 20.017}, "sites": [["Sr", "2a", 0, 0, 0], ["Sr", "4e", 0, 0, 0.1805], ["Fe", "4e", 0, 0, 0.3977], ["O", "4e", 0, 0, 0.3033], ["O", "8g", 0, 0.5, 0.0843]], "relaxed_in": "r²SCAN+U (U = 2.5 eV on Fe)", "starting_structure": "a calculated one from the Materials Project", "slab": {"atoms": 66, "thickness_A": 30.0, "surface_cell": {"a": 5.51, "b": 5.51, "gamma": 90.0}}}, "ground_state": {"method": "r²SCAN+U", "program": "dft", "energy_above_hull_meV_per_atom": 0, "magnetic_order": "antiferromagnetic"}, "notes_on_the_results": {"notes": ["The remaining notes are on the crystal's structure and ground state.", "Learned potentials relaxed some other structures of this formula and put them higher, and DFT didn't calculate them, so one may still be lower."]}, "run_times": {"this_property": ["The learned potential PET-OMat, first guess at the structure, which DFT may not use (22 atoms): 11 s on 4 vCPUs (AMD EPYC).", "The learned potential PET-OMat, screening and relaxations of candidate slabs, 4 runs: from 87 s (at most 96 atoms, 1 face) to 5.9 min (at most 200 atoms, 4 faces) on 16 vCPUs (AMD EPYC), summing to 14 min.", "r²SCAN+U relaxation in a fixed cell, 8 runs (spin-polarised, cell with vacuum): from 16 s (44 atoms, 9 k-points, 4 steps) to 9.5 min (132 atoms, 6 k-points, 9 steps) on 16 vCPUs (AMD EPYC), summing to 22 min.", "r²SCAN+U single point, 14 runs (spin-polarised): from 18 s (44 atoms, 9 k-points, cell with vacuum) to 7.0 min (132 atoms, 6 k-points, cell with vacuum) on 16 vCPUs (AMD EPYC), summing to 25 min.", "r²SCAN+U single point, 3 runs (22 atoms, spin-polarised): from 25 s (42 k-points) to 34 s (48 k-points) on 4 vCPUs (AMD EPYC), summing to 90 s.", "r²SCAN+U single point (132 atoms, 35 k-points, spin-polarised, cell with vacuum): 94 min on 32 vCPUs (Intel Xeon).", "r²SCAN+U single point with band energies, 4 runs (spin-polarised, cell with vacuum): from 2.0 min (66 atoms, 16 k-points, bands at 28 k-points) to 11 min (132 atoms, 6 k-points, bands at 17 k-points) on 16 vCPUs (AMD EPYC), summing to 22 min.", "r²SCAN+U single point with band energies (22 atoms, 20 k-points, bands at 1 k-point, spin-polarised): 18 s on 4 vCPUs (AMD EPYC).", "HSE06 single point with band energies (22 atoms, 20 k-points, bands at 6 k-points, spin-polarised): 69 s on 16 vCPUs (Intel Xeon).", "HSE06 single point (44 atoms, 9 k-points, spin-polarised, cell with vacuum): 34 min on 16 vCPUs (AMD EPYC).", "HSE06 single point (66 atoms, 4 k-points, spin-polarised, cell with vacuum): 74 min on 32 vCPUs (AMD EPYC).", "HSE06 single point, unfinished, 2 runs (88 atoms, 4 k-points, spin-polarised, cell with vacuum): 5.0 h each on 32 vCPUs (AMD EPYC).", "Together these used 442 vCPU-hours.", "These runs were for 4 cuts of its faces together."]}}